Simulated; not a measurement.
{"formula": "KHf(CO3)(PO4)", "space_group": "P2_1", "property": "Bader charges", "method": {"name": "r²SCAN, with Bader's analysis of the density", "program": "our DFT code", "known_error": "In our tests on over 100 crystals, our DFT code's and VASP's mean charges of an element differed by 0.01 e in the median, and by about 0.3 e at most, in perchlorates, where our DFT code's match a calculation with all the electrons."}, "notes": ["Sites are numbered by element in the order of the structure's list, and are given only where an element's atoms differ by 0.05 e or more.", "A Bader charge is not an oxidation state: in a salt it's usually smaller, and in an alloy it also counts how the atoms share the space.", "Our own script averages the atoms' charges, and gives any maximum of the density on a bond between two like atoms of a non-metal or metalloid to those atoms.", "The values leave out spin–orbit coupling.", "The remaining notes are on the crystal's structure and ground state.", "The gap in r²SCAN is typically 20 to 30% too narrow, by our tests."], "caution": "The crystal's structure or ground state is in some doubt; see the notes after the results.", "structure": {"cell": {"a": 5.351, "b": 6.595, "c": 9.588, "beta": 83.1}, "sites": [["K", "2a", 0.4253, 0, 0.1278], ["Hf", "2a", 0.2295, 0.1198, 0.6607], ["C", "2a", 0.024, 0.1308, 0.9167], ["P", "2a", 0.215, 0.6223, 0.566], ["O", "2a", 0.0439, 0.1196, 0.488], ["O", "2a", -0.1047, 0.1424, 0.8083], ["O", "2a", -0.0674, 0.1203, 0.0402], ["O", "2a", 0.2388, 0.8097, 0.6571], ["O", "2a", 0.2471, 0.4347, 0.6554], ["O", "2a", 0.4157, 0.626, 0.438], ["O", "2a", 0.2732, 0.1293, 0.8763]], "relaxed_in": "r²SCAN", "starting_structure": "a calculated one from the Materials Project"}, "values": {"mean_charges_e": {"K": 0.91, "Hf": 2.81, "C": 2.31, "P": 3.92, "O": -1.42}, "charges_of_unlike_sites_e": {"O1": -1.52, "O2": -1.28, "O3": -1.3, "O4": -1.52, "O5": -1.54, "O6": -1.52, "O7": -1.28}, "mean_basin_volumes_Å3": {"K": 22.0, "Hf": 10.2, "C": 3.4, "P": 2.7, "O": 17.3}}, "ground_state": {"method": "r²SCAN", "program": "our DFT code", "energy_above_hull_meV_per_atom": 35, "magnetic_order": "none"}, "notes_on_the_results": {"notes": ["The basins leave out 5% of the cell, where the density is under 0.001 electrons per bohr³.", "The remaining notes are on the crystal's structure and ground state.", "The crystal's relaxation moved far from the starting structure."]}, "run_times": {"this_property": ["Our DFT code, r²SCAN single point with Bader charges (22 atoms, 120 k-points): 34 s on 16 vCPUs (Intel Xeon)."]}}